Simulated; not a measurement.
{"material": "amorphous SiO₂/largely crystalline HfO₂ with an oxide layer of 50% Ge and 50% Sr, at 3.6×10¹⁴ cations/cm²", "family": "thinner and thicker dipole layers between amorphous silica and largely crystalline hafnia", "design": {"dopant": "Sr", "codopant": "Ge", "share": 50, "cations": 4}, "added_cations_1e14_per_cm2": {"Ge": 1.81, "Sr": 1.81}, "method": "Learned potentials made this structure. NEP89 quenched the two films, and PET-MAD relaxed them, and then, with every mass set to 25 u, melted the middle of the stack at 5000 K, held it at 3200 K for 4.5 ps, cooled it to 1400 K in 9 ps and then to 100 K, and relaxed it. r²SCAN at 500 eV (PAW, Γ point, dipole correction) then relaxed it for up to 12 steps, towards 0.12 eV/Å. Atoms tagged 0 stayed where the potentials put them, and those tagged 2 moved as one body. The undoped stacks' and crystalline oxides' values were calculated beforehand in the DFT code, with the same PAW files. A threshold shift is the vacuum step of a blank, which is the same stack with a layer of HfO₂, less this stack's. The blank's layer has as many cations as this one. What HSE06 adds to the blank is taken from a blank with eight. No cell was tested for whether bonds still join the silica to the hafnia.", "check_against_measurements": "At this dose the method failed its check. With La, Al and Y, mean shifts from the blank were 0.165 V off, where predicting no shift gives 0.166, though the three came out in the measured order. From the stack with no layer, which wasn't the check's zero, they were 0.05 V off. The measured values were interpolated or scaled from other doses, and the other elements and quantities are unchecked at this one. No measured shift was compared for Ge. Measured with Sr alone, in other stacks: the most negative of five caps of unknown dose (Kirsch et al., Applied Physics Letters, 2008), whose shifts were 0.25 to 0.6 V in size (Sivasubramani et al., VLSI Symposium 2007).", "limits": "There is no silicon channel, gate metal or fixed charge, and the layer was put at the interface by hand. The potentials have no explicit long-range electrostatics. PET-MAD's energies favour large dipoles more than r²SCAN's do, so it probably exaggerates differences between layers. The slab's free faces can set its gap. The melt's height is fixed by an assumed volume for each oxide, which the added thickness mostly repeats.", "note": "This is one small glass. Its step scatters from glass to glass by 0.6 to 1.2 V, depending on the layer, so only the mean of many is a prediction. A state's shares are as the DFT code divides it among the atoms, and another division would give other shares.", "zero_of_the_shifts": "The blank only adds HfO₂ to HfO₂, which should shift nothing, yet its vacuum step lies 0.21 ± 0.05 V from that of the stack with no layer, for an unknown cause. So the zero of these shifts is unsure by about that much, and those from the blank were mostly more negative than the measured ones.", "threshold_shift_of_all_cells_V": {"mean": -0.44, "standard_error": 0.072, "cells": 128, "mean_from_the_stack_with_no_layer": -0.226}, "r2SCAN": {"vacuum_step_hafnia_less_silica_eV": -1.457, "slab_gap_eV": 3.614, "highest_filled_state_shares": {"O": 0.96, "Si": 0.03, "Hf": 0.0, "Ge": 0.0, "Sr": 0.0}, "lowest_empty_state_shares": {"O": 0.38, "Si": 0.0, "Hf": 0.62, "Ge": 0.0, "Sr": 0.0}, "threshold_shift_V": 0.65, "largest_force_left_eV_per_angstrom": 0.111, "dopants": {"Ge": {"effective_coordination_number": 3.96, "oxygen_bond_angstrom": 1.759, "share_of_its_oxygens_on_Si": 0.38, "share_of_its_oxygens_on_Hf": 0.62}, "Sr": {"effective_coordination_number": 6.31, "oxygen_bond_angstrom": 2.655, "share_of_its_oxygens_on_Si": 0.46, "share_of_its_oxygens_on_Hf": 0.69}}, "Si_O_Si_bridges": 45, "oxygens_on_one_Si": 7, "O_O_bonds": 0}, "HSE06_on_that_structure": {"vacuum_step_hafnia_less_silica_eV": -1.593, "slab_gap_eV": 4.766}, "structure_from_the_learned_potentials": {"cell_angstrom": [10.5, 10.5, 28.0], "elements": "O Si Si O O Si Si O O Si O O Si O O O O O Si O O O O O O O O O Si O O Si O O O Si Si O O O Si O O O Si O O Si O O Si Si Si O Si O O O O Si O O Si Si Si O Si Si O O O O Hf Hf O Hf Hf O O O Hf Hf O O O O O O O O O O Hf O O O Hf Hf Hf O O O O O O Hf O Hf O O O O O O O O O Hf Hf Hf O O O Hf O O O Hf O O Hf Hf Hf O O Hf O O Hf O O Hf O Hf O O Ge Sr O Sr O O Ge O", "tags": "1000101111101001001100001010101011101111000010000101110001101010001001101211121122121222121222211212211122211212112222212111111212112122221111221111111111", "positions_angstrom": [[10.397, 0.083, 10.206], [2.773, 7.508, 6.247], [5.548, 6.995, 7.051], [3.584, 1.217, 7.992], [5.134, 10.053, 9.833], [3.217, 6.475, 8.757], [9.794, 5.233, 10.829], [9.098, 3.783, 13.955], [4.979, 2.134, 9.944], [4.515, 10.111, 11.469], [7.584, 2.67, 9.3], [2.497, 7.604, 7.846], [2.416, 0.347, 13.615], [8.548, 8.969, 6.089], [0.393, 4.509, 6.826], [10.251, 9.012, 12.319], [6.854, 7.806, 7.563], [10.115, 5.268, 9.189], [4.168, 0.822, 9.436], [4.323, 8.478, 11.829], [9.142, 8.653, 8.659], [6.147, 5.694, 6.29], [2.276, 0.732, 5.86], [8.913, 0.657, 7.626], [0.26, 4.574, 11.986], [10.33, 0.14, 5.482], [2.56, 1.478, 14.826], [8.212, 4.478, 7.533], [10.319, 0.061, 11.858], [4.796, 1.503, 5.71], [8.374, 4.614, 11.196], [2.027, 4.667, 6.779], [3.078, 6.586, 10.327], [8.883, 0.659, 12.347], [3.171, 0.421, 10.662], [0.05, 9.358, 9.08], [6.035, 3.24, 9.507], [3.882, 0.191, 12.946], [6.184, 10.386, 12.164], [1.824, 7.516, 12.334], [6.69, 4.342, 6.99], [7.545, 0.778, 5.366], [4.416, 7.71, 6.095], [2.776, 3.269, 6.37], [7.412, 0.843, 11.635], [5.593, 3.934, 8.132], [2.401, 5.958, 5.812], [9.656, 5.201, 7.641], [9.346, 6.672, 7.03], [7.072, 2.402, 12.024], [8.824, 0.057, 6.094], [0.028, 4.564, 13.638], [0.466, 7.856, 11.476], [0.905, 8.295, 9.975], [1.202, 10.078, 6.187], [2.55, 5.073, 8.268], [4.798, 6.534, 8.411], [9.811, 6.773, 11.292], [3.85, 6.094, 12.791], [6.364, 1.635, 6.123], [5.954, 4.336, 10.688], [6.475, 1.238, 7.705], [7.038, 4.026, 11.857], [3.366, 1.736, 6.476], [7.773, 1.135, 8.688], [0.888, 9.844, 7.778], [3.337, 7.206, 11.765], [8.456, 7.984, 7.355], [6.737, 3.186, 5.878], [1.329, 3.852, 14.214], [7.693, 0.349, 10.086], [1.851, 8.677, 5.594], [4.566, 3.548, 18.378], [4.578, 2.145, 22.208], [7.819, 9.686, 16.865], [9.415, 7.188, 15.789], [1.234, 8.768, 18.426], [2.826, 0.997, 22.632], [5.017, 10.402, 16.288], [0.537, 7.159, 17.324], [2.824, 10.063, 21.105], [6.33, 10.061, 21.103], [6.166, 2.29, 18.427], [4.577, 3.398, 20.627], [9.89, 4.596, 18.888], [6.329, 8.688, 22.573], [9.828, 8.688, 22.585], [8.088, 8.65, 20.622], [7.545, 7.012, 15.206], [2.825, 6.25, 22.634], [5.904, 7.456, 17.873], [4.577, 0.674, 20.818], [9.825, 4.808, 21.109], [8.077, 5.926, 20.814], [6.328, 0.996, 22.632], [2.958, 9.879, 19.018], [9.704, 0.208, 16.754], [4.577, 7.396, 22.205], [2.781, 3.429, 15.496], [1.069, 8.65, 20.622], [8.079, 3.4, 20.625], [8.565, 1.571, 17.946], [8.365, 6.833, 17.587], [6.265, 9.856, 18.948], [1.076, 0.677, 20.816], [2.824, 4.809, 21.112], [4.576, 5.923, 20.819], [3.011, 0.166, 16.432], [6.487, 4.742, 18.908], [6.329, 3.438, 22.58], [3.042, 8.612, 16.938], [8.079, 0.677, 20.813], [1.127, 0.014, 17.285], [2.563, 7.132, 18.941], [1.076, 3.399, 20.629], [2.823, 8.689, 22.573], [6.327, 6.248, 22.632], [8.079, 2.144, 22.207], [6.327, 4.81, 21.109], [8.11, 3.464, 18.523], [4.578, 8.648, 20.622], [4.238, 3.874, 14.308], [4.93, 4.666, 16.834], [6.562, 0.777, 17.232], [9.739, 9.439, 18.75], [2.364, 9.606, 14.683], [1.911, 4.903, 16.591], [8.079, 7.396, 22.205], [3.461, 2.227, 17.155], [9.823, 3.436, 22.583], [7.801, 8.514, 18.513], [4.186, 8.244, 18.591], [1.074, 7.397, 22.206], [2.889, 4.536, 19.048], [9.824, 6.244, 22.634], [9.827, 10.058, 21.107], [9.827, 0.993, 22.634], [1.075, 5.924, 20.818], [6.53, 5.94, 16.692], [6.567, 4.864, 13.171], [9.923, 9.037, 15.568], [1.248, 5.463, 18.325], [2.827, 3.439, 22.584], [1.076, 2.143, 22.211], [10.419, 6.055, 14.399], [8.014, 4.162, 16.539], [5.021, 5.33, 13.848], [2.261, 7.164, 15.058], [7.223, 1.702, 15.488], [6.035, 8.992, 14.424], [1.116, 0.651, 12.667], [5.088, 6.58, 15.085], [8.55, 2.854, 15.352], [9.959, 1.862, 15.69]]}, "structure_after_r2SCAN": {"cell_angstrom": [10.5, 10.5, 28.0], "elements": "O Si Si O O Si Si O O Si O O Si O O O O O Si O O O O O O O O O Si O O Si O O O Si Si O O O Si O O O Si O O Si O O Si Si Si O Si O O O O Si O O Si Si Si O Si Si O O O O Hf Hf O Hf Hf O O O Hf Hf O O O O O O O O O O Hf O O O Hf Hf Hf O O O O O O Hf O Hf O O O O O O O O O Hf Hf Hf O O O Hf O O O Hf O O Hf Hf Hf O O Hf O O Hf O O Hf O Hf O O Ge Sr O Sr O O Ge O", "tags": "1000101111101001001100001010101011101111000010000101110001101010001001101211121122121222121222211212211122211212112222212111111212112122221111221111111111", "positions_angstrom": [[10.435, 0.076, 10.188], [2.773, 7.508, 6.247], [5.548, 6.995, 7.051], [3.584, 1.217, 7.992], [5.248, 10.072, 9.76], [3.217, 6.475, 8.757], [9.858, 5.122, 10.808], [9.184, 3.464, 13.704], [4.94, 2.13, 9.947], [4.621, 10.022, 11.383], [7.568, 2.658, 9.301], [2.497, 7.604, 7.846], [2.519, 0.158, 13.48], [8.548, 8.969, 6.089], [0.393, 4.509, 6.826], [10.196, 8.938, 12.237], [6.854, 7.806, 7.563], [10.115, 5.268, 9.189], [4.19, 0.79, 9.41], [4.43, 8.391, 11.73], [9.142, 8.653, 8.659], [6.147, 5.694, 6.29], [2.276, 0.732, 5.86], [8.913, 0.657, 7.626], [0.365, 4.328, 11.822], [10.33, 0.14, 5.482], [2.636, 1.221, 14.733], [8.212, 4.478, 7.533], [10.348, -0.004, 11.83], [4.796, 1.503, 5.71], [8.426, 4.536, 11.169], [2.027, 4.667, 6.779], [3.07, 6.522, 10.324], [8.942, 0.63, 12.345], [3.202, 0.244, 10.572], [0.05, 9.358, 9.08], [6.015, 3.22, 9.505], [3.989, 0.143, 12.822], [6.282, 10.254, 12.106], [1.877, 7.541, 12.287], [6.69, 4.342, 6.99], [7.545, 0.778, 5.366], [4.416, 7.71, 6.095], [2.776, 3.269, 6.37], [7.47, 0.771, 11.626], [5.593, 3.934, 8.132], [2.401, 5.958, 5.812], [9.656, 5.201, 7.641], [9.346, 6.672, 7.03], [7.08, 2.312, 12.0], [8.824, 0.057, 6.094], [0.144, 4.214, 13.464], [0.489, 7.795, 11.446], [0.878, 8.242, 9.94], [1.202, 10.078, 6.187], [2.55, 5.073, 8.268], [4.798, 6.534, 8.411], [9.922, 6.621, 11.383], [3.874, 6.079, 12.782], [6.364, 1.635, 6.123], [5.991, 4.299, 10.704], [6.475, 1.238, 7.705], [7.105, 3.932, 11.83], [3.366, 1.736, 6.476], [7.773, 1.135, 8.688], [0.888, 9.844, 7.778], [3.379, 7.179, 11.728], [8.456, 7.984, 7.355], [6.737, 3.186, 5.878], [1.416, 3.461, 14.039], [7.769, 0.333, 10.07], [1.851, 8.677, 5.594], [4.722, 3.194, 18.125], [4.728, 1.792, 21.923], [7.947, 9.339, 16.574], [9.533, 6.811, 15.585], [1.368, 8.432, 18.159], [2.977, 0.644, 22.347], [5.138, 10.013, 16.124], [0.649, 6.814, 17.126], [2.975, 9.709, 20.819], [6.48, 9.708, 20.818], [6.333, 1.946, 18.198], [4.727, 3.045, 20.341], [10.038, 4.242, 18.617], [6.48, 8.335, 22.288], [9.978, 8.334, 22.299], [8.238, 8.297, 20.336], [7.665, 6.677, 15.01], [2.975, 5.896, 22.348], [6.051, 7.116, 17.663], [4.728, 0.32, 20.532], [9.975, 4.454, 20.824], [8.227, 5.573, 20.528], [6.478, 0.643, 22.346], [3.112, 9.577, 18.736], [9.839, -0.16, 16.467], [4.727, 7.042, 21.92], [2.931, 3.158, 15.288], [1.219, 8.296, 20.336], [8.23, 3.047, 20.339], [8.708, 1.22, 17.65], [8.498, 6.46, 17.375], [6.43, 9.526, 18.684], [1.226, 0.324, 20.53], [2.974, 4.456, 20.826], [4.726, 5.57, 20.533], [3.138, -0.122, 16.267], [6.635, 4.41, 18.61], [6.479, 3.084, 22.294], [3.102, 8.291, 16.705], [8.229, 0.323, 20.527], [1.237, -0.303, 17.051], [2.728, 6.8, 18.69], [1.226, 3.045, 20.344], [2.973, 8.336, 22.287], [6.477, 5.895, 22.346], [8.229, 1.79, 21.921], [6.477, 4.457, 20.823], [8.26, 3.103, 18.244], [4.728, 8.295, 20.336], [4.246, 3.687, 13.972], [5.074, 4.245, 16.523], [6.693, 0.437, 16.991], [9.865, 9.092, 18.483], [2.523, 9.363, 14.476], [2.04, 4.616, 16.342], [8.229, 7.042, 21.919], [3.61, 1.906, 16.958], [9.973, 3.082, 22.297], [7.941, 8.17, 18.242], [4.321, 7.928, 18.303], [1.224, 7.044, 21.92], [3.05, 4.203, 18.77], [9.974, 5.891, 22.348], [9.978, 9.704, 20.821], [9.977, 0.639, 22.348], [1.225, 5.571, 20.532], [6.649, 5.587, 16.487], [6.652, 4.761, 13.154], [10.1, 8.638, 15.335], [1.397, 5.13, 18.089], [2.977, 3.085, 22.299], [1.226, 1.79, 21.926], [10.549, 5.686, 14.238], [8.148, 3.794, 16.274], [5.056, 5.171, 13.724], [2.332, 6.921, 14.859], [7.259, 1.373, 15.223], [6.205, 8.666, 14.242], [1.192, 0.495, 12.598], [5.161, 6.34, 15.024], [8.614, 2.488, 15.059], [10.004, 1.455, 15.342]]}, "run_times": ["melt and quench of 2 cells with the learned potential PET-MAD, 64 runs (154 atoms): 1,842 to 5,367 s each on 4 vCPUs (AMD EPYC, Intel Xeon).", "r²SCAN relaxation, 128 runs (154 atoms): 109 to 813 s each on 16 vCPUs (AMD EPYC, Intel Xeon).", "HSE06 single point, 4 runs (154 atoms): 447 to 645 s each on 16 vCPUs (AMD EPYC)."]}